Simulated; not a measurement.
{"formula": "SrCo2(PO4)2·2H2O", "space_group": "C2/m", "property": "magnetic ground state among collinear orders", "method": {"name": "r²SCAN+U (U = 2.3 eV on Co)", "program": "dft", "known_error": "On oxides and halides with a U in our tests, it told rightly whether a magnet has a net moment or is an antiferromagnet in 158 of 184, missed measured ordered moments by 0.3 μB on average, and gave an order to 10 of 11 that really have none. Its competing phases and elements may have used any of our builds. Put on one zero, their energies agreed within 0.13 meV per atom in nine of ten, but about one magnetic run in fifty ended in another state."}, "notes": ["The moments are spins alone, and a site's is that within a sphere whose radius is about 0.4 of its atom's shortest bond.", "A label such as O3 counts that element's sites, in the structure's order.", "In our tests on oxides, the gap in r²SCAN with a U missed measured ones by 0.5 eV on average, and was about as often too wide as too narrow."], "caution": "Some of these results are doubtful; see the notes after them.", "values": {"magnetic_order": "antiferromagnetic", "kind_of_order_is_decided_in_this_method": true, "net_moment_μB_per_formula_unit": 0.0, "site_moments_μB": {"Co": [2.63, -2.63], "O3": [0.05, -0.05]}, "list_of_orders": [{"order": "the ground state's order (spins opposed in none of the Co–Co pairs at 3.06 Å, all at 4.47 Å and all at 6.92 Å)", "energy_meV_per_magnetic_atom": -1.5}, {"order": "spins opposed in none of the Co–Co pairs at 3.06 Å, all at 4.47 Å and none at 6.92 Å", "energy_meV_per_magnetic_atom": -1.5}, {"order": "spins opposed in none of the Co–Co pairs at 3.06 Å, none at 4.47 Å and all at 6.92 Å", "energy_meV_per_magnetic_atom": -0.1}, {"order": "parallel spins", "energy_meV_per_magnetic_atom": 0}, {"order": "spins opposed in all of the Co–Co pairs at 3.06 Å, none at 4.47 Å and all at 6.92 Å", "energy_meV_per_magnetic_atom": 3.1}]}, "structure": {"cell": {"a": 8.932, "b": 6.115, "c": 7.429, "beta": 114.27}, "sites": [["Sr", "2a", 0, 0, 0], ["Co", "4f", 0.25, 0.25, 0.5], ["H", "4i", 0.071, 0, 0.6357], ["H", "4i", 0.25, 0, 0.7897], ["P", "4i", 0.4119, 0, 0.2197], ["O", "4i", 0.1803, 0, 0.6389], ["O", "4i", 0.294, 0, 1.0021], ["O", "4i", 0.2988, 0, 0.3354], ["O", "8j", 0.0196, 0.2915, 0.2708]], "relaxed_in": "r²SCAN+U (U = 2.3 eV on Co)", "starting_structure": "a calculated one from the Open Quantum Materials Database"}, "ground_state": {"method": "r²SCAN+U", "program": "dft", "energy_above_hull_meV_per_atom": 9}, "notes_on_the_results": {"notes": ["By their coarse meshes of k-points, the list's energies can be several meV off.", "Spins are parallel out to 3.06 Å, and opposed in all of the Co–Co pairs at 4.47 Å and in all at 5.41 Å. The spins form alternating (100) layers, 4.1 Å apart.", "This is the lowest state found from ten collinear starts. The list's distances and energies, per Co, are from rougher runs with fewer k-points, on the structure relaxed from parallel spins. With the full k-points, and relaxed only where that promised a gain, this state lies 1.5 meV per Co below parallel spins. Relaxing this order promised next to no gain, so its structure is the one to which the parallel start relaxed. The list leaves out further states, from +1.6 up.", "The electrons with a U may settle in several states, and this is the lowest that a search found in this cell."]}}